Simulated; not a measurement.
{"formula": "SbO(AsO4)", "space_group": "P2_12_12_1", "property": "pair of antisites", "of": {"defect": "As and Sb on each other's sites", "charge": 0}, "method": {"name": "r²SCAN supercell, relaxed in a fixed cell", "program": "dft", "known_error": "It wasn't checked against measurement; in our tests larger cells changed it by up to 0.52 eV, and may change it by more where the two atoms aren't neighbours or leave their sites."}, "notes": ["Two nearby atoms of unlike elements, from among As and Sb, were exchanged in a supercell of 84 atoms that repeats every 10.1 Å, and all atoms were relaxed in the fixed cell.", "Only the neutral defect was calculated, though in a crystal with a gap a charged one may cost less.", "The values leave out spin–orbit coupling.", "The remaining notes are on the crystal's structure and ground state.", "The gap in r²SCAN is typically 20 to 30% too narrow, by our tests."], "caution": "The crystal's structure or ground state is in some doubt; see the notes after the results.", "values": {"energy_to_exchange_two_nearby_atoms_eV": 1.82}, "structure": {"cell": {"a": 4.923, "b": 8.789, "c": 9.215}, "sites": [["Sb", "4a", 0.1171, 0.152, 0.3972], ["As", "4a", 0.1069, 0.5291, 0.7879], ["O", "4a", 0.0503, 0.5011, 0.9675], ["O", "4a", 0.0797, 0.8243, 0.0283], ["O", "4a", 0.1778, 0.6123, 0.2454], ["O", "4a", 0.1869, 0.0201, 0.8061], ["O", "4a", 0.2226, 0.706, 0.7494]], "relaxed_in": "r²SCAN", "starting_structure": "a calculated one from the Materials Project"}, "ground_state": {"method": "r²SCAN", "program": "dft", "energy_above_hull_meV_per_atom": 0, "magnetic_order": "none"}, "notes_on_the_results": {"notes": ["The cheapest pair is As–Sb (3.43 Å), whose exchange takes 1.82 eV.", "The mean distance to the atoms that were nearest to each site goes from 1.69 to 1.87 Å with Sb on As's site (4 O) and from 1.97 to 1.84 Å with As on Sb's site (6 O).", "The crystal's gap in r²SCAN is 2.82 eV, and the swap leaves no level deep in it, and no free electrons or holes.", "A learned potential (PET-OMat) finds the crystal itself ready to distort, which may be its own error, so DFT started from the undistorted crystal. Other minima weren't looked for, and one may be lower. Also relaxed: As–Sb (3.36 Å), 0.04 eV higher; As–Sb (3.27 Å), 0.06 eV higher; As–Sb (3.29 Å), 0.09 eV higher.", "The remaining notes are on the crystal's structure and ground state.", "Only estimates put some other structures of this formula higher, so one may still be lower. They rest partly on a stored DFT result in the DFT code's r²SCAN+rVV10, shifted by a fit to the scale of the DFT code's r²SCAN, and partly on a structure that a learned potential relaxed, and DFT didn't."]}, "run_times": {"this_property": ["The learned potential PET-OMat, relaxations of a supercell with an antisite pair (84 atoms, 4 defect positions): 2.3 min on 16 vCPUs (AMD EPYC).", "r²SCAN relaxation in a fixed cell, 5 runs (84 atoms, 6 k-points): from 36 s (7 steps) to 44 s (8 steps) on 16 vCPUs (AMD EPYC), summing to 3.2 min.", "r²SCAN single point, 12 runs (84 atoms): from 31 s (6 k-points, spin-polarised) to 47 s (18 k-points) on 16 vCPUs (AMD EPYC), summing to 7.8 min.", "r²SCAN single point, 2 runs (28 atoms): 22 s (18 k-points) and 53 s (54 k-points) on 4 vCPUs (AMD EPYC).", "Together these used 3.7 vCPU-hours.", "Its runs, timed or not, include those on the perfect crystal."]}}